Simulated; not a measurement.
{"formula": "Hf3Zr2As2", "space_group": "C2/m", "property": "electric field gradients and quadrupole couplings", "method": {"name": "r²SCAN", "program": "dft", "known_error": "In our tests on 74 crystals, 83 quadrupole couplings of various elements lay typically 10% from the measured ones, and within 25% four times in five, though small ones can be far off."}, "notes": ["The gradients are for atoms at rest. Vzz is the tensor's principal value of largest size. A coupling is the size of eQVzz/h, for the isotope's tabulated quadrupole moment Q (Stone, IAEA, INDC(NDS)-0833, 2021). A site's number counts its element's sites in the structure's order.", "Spin–orbit coupling is left out, which can move the gradients at and beside Hf. In our tests it moved some heavy elements' by next to nothing, and Bi's in Bi₂Se₃ by over half."], "caution": "Some of these results are doubtful; see the notes after them.", "structure": {"cell": {"a": 10.594, "b": 3.747, "c": 7.543, "beta": 109.4}, "sites": [["Hf", "2a", 0, 0, 0], ["Hf", "4i", 0.1246, 0, 0.4528], ["Zr", "4i", 0.3572, 0, 0.1945], ["As", "4i", 0.3366, 0, 0.7911]], "relaxed_in": "r²SCAN", "starting_structure": "a calculated one from the Alexandria database"}, "values": {"sites": {"Hf1": {"Vzz_1e21_V_per_m2": -12.3, "asymmetry": 0.75, "isotope": "177Hf", "quadrupole_coupling_size_MHz": 1005, "highest_NQR_line_MHz": 202}, "Hf2": {"Vzz_1e21_V_per_m2": -11.4, "asymmetry": 0.38, "isotope": "177Hf", "quadrupole_coupling_size_MHz": 931, "highest_NQR_line_MHz": 197}, "Zr": {"Vzz_1e21_V_per_m2": -6.25, "asymmetry": 0.22, "isotope": "91Zr", "quadrupole_coupling_size_MHz": 26.6, "highest_NQR_line_MHz": 7.9}, "As": {"Vzz_1e21_V_per_m2": 4.89, "asymmetry": 0.98, "isotope": "75As", "quadrupole_coupling_size_MHz": 36.8, "highest_NQR_line_MHz": 21.1}}}, "ground_state": {"method": "r²SCAN", "program": "dft", "energy_above_hull_meV_per_atom": 95, "magnetic_order": "none"}, "notes_on_the_results": {"notes": ["By Löwdin's projections, As's p orbital along the axis of Vzz holds 1.25 electrons, and the two across it 1.27 each on average. These counts move charge from anions to cations, so they compare only between sites with like neighbours, and to about 0.03 electron. In our tests an imbalance of under 0.2 electron followed the gradient poorly.", "At Hf1, Hf2 and Zr, a coarser mesh of k-points may change the gradient by up to a quarter, or by 0.04 × 10²¹ V/m² where it is small.", "Where the asymmetry is near 1, Vzz's sign and axis say little."]}, "run_times": {"this_property": ["r²SCAN single point with electric field gradients, 2 runs (7 atoms): 22 s (1,512 k-points) and 28 s (3,240 k-points) on 16 vCPUs (AMD EPYC).", "r²SCAN single point (7 atoms, 768 k-points): 16 s on 16 vCPUs (AMD EPYC).", "Together these used 18 vCPU-minutes."]}}